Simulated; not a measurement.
{"formula": "Ti2NbRh3", "space_group": "P4/mmm", "property": "orbital make-up of the electronic states", "method": {"name": "r²SCAN, with Löwdin's projections of the states", "program": "our DFT code", "known_error": "In our tests on 61 crystals, our DFT code and VASP agreed within 0.05 eV on a centre and 1 point on a share nine times in ten, but another choice of orbitals often changes a share by 10 to 60% of itself, and typically moves a centre by 0.1 eV, or by 0.3 for an early metal's d and 0.7 for a metal's p."}, "notes": ["Our DFT code projects the states on free atoms' orbitals, made orthogonal by Löwdin's method, and our own script averages over energy, so counts and shares are approximate.", "A shell's centre is the mean energy of the middle 80% of its filled states, over all its element's atoms, and its marks are the means around their 10% and 90% points. Its count includes its share of the bonds, so a formally empty shell has one too.", "Energies are from the Fermi level, and states are counted down to −12 eV, or −17 for Ti 3d and Nb 4d. A shell may have gaps between its marks, so its centre is a mean and needn't be a level. Weight in a distant band can pull a mark far out, and the centre too.", "Densities of states are of both spins, and are converged to about 5%, except beside narrow peaks and in dips. Those at the Fermi level are averaged over about 0.1 eV, so beside a steep edge they take in its tail.", "The rest of the states lies in shells that aren't named, such as most elements' outer s, or in no orbital, as between the atoms. Most metals' empty p shells aren't projected on, so their neighbours' counts and shares take in part of that weight."], "values": {"filled_shells": {"Ti 3d": {"electrons_per_atom": 2.8, "centre_eV": -2.93, "lower_mark_eV": -5.0, "upper_mark_eV": -0.4}, "Nb 4d": {"electrons_per_atom": 4.1, "centre_eV": -2.41, "lower_mark_eV": -4.8, "upper_mark_eV": -0.5}, "Rh 4d": {"electrons_per_atom": 8.3, "centre_eV": -3.53, "lower_mark_eV": -5.0, "upper_mark_eV": -1.8}}, "states_at_the_fermi_level_per_eV_per_atom": 1.03, "mean_states_per_eV_per_atom_in_ranges_from_the_fermi_level": {"−1.5 to 0 eV": 0.61, "−0.3 to 0 eV": 0.6, "0 to 0.3 eV": 1.23, "0 to 1.5 eV": 1.36}, "shares_at_the_fermi_level_percent": {"Ti 3d": 48, "Rh 4d": 28, "Nb 4d": 17, "the rest": 7}, "states_at_the_fermi_level_per_eV_per_atom_of_its_element": {"Ti 3d": 1.48, "Nb 4d": 1.08, "Rh 4d": 0.58}}, "structure": {"cell": {"a": 2.939, "c": 10.438}, "sites": [["Ti", "2g", 0, 0, 0.3387], ["Nb", "1a", 0, 0, 0], ["Rh", "1d", 0.5, 0.5, 0.5], ["Rh", "2h", 0.5, 0.5, 0.1884]], "relaxed_in": "r²SCAN", "starting_structure": "a calculated one from the Alexandria database"}, "ground_state": {"method": "r²SCAN", "program": "our DFT code", "energy_above_hull_meV_per_atom": 32, "magnetic_order": "none"}, "notes_on_the_results": {"notes": ["Within 1.5 eV of the Fermi level the density of states, per eV and atom and averaged over about 0.1 eV, is highest (1.55) at +1.30 eV. Within 1.5 eV of the Fermi level it is lowest (0.36) at −0.25 eV."]}, "run_times": {"this_property": ["Our DFT code, r²SCAN single point with density of states (6 atoms, 576 k-points, 3,388-point k-mesh for the density of states): 38 s on 4 vCPUs (Intel Xeon)."]}}